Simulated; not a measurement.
{"formula": "SrBi2F8", "space_group": "C2/m", "property": "electric field gradients and quadrupole couplings", "method": {"name": "r²SCAN", "program": "our DFT code", "known_error": "In our tests on 74 crystals, 83 quadrupole couplings of various elements lay typically 10% from the measured ones, and within 25% four times in five, though small ones can be far off."}, "notes": ["The gradients are for atoms at rest. Vzz is the tensor's principal value of largest size. A coupling is the size of eQVzz/h, for the isotope's tabulated quadrupole moment Q (Stone, IAEA, INDC(NDS)-0833, 2021, and for Bi arXiv:2503.19488). A site's number counts its element's sites in the structure's order. The gradients are calculated with harder PAW data than usual, which can change the gradients at elements other than Bi by about a tenth.", "Spin–orbit coupling is left out, which can move the gradients at and beside Bi. In our tests it moved some heavy elements' by next to nothing, and Bi's in Bi₂Se₃ by over half.", "The remaining notes are on the crystal's structure and ground state.", "Without spin–orbit coupling, the gap in r²SCAN of a compound of Pb, Bi or Po can be far wider than the real one, as it is in PbTe and Bi₂Te₃.", "With spin–orbit coupling a gap in r²SCAN is usually too narrow, so it needn't be nearer the real one than the gap without."], "values": {"sites": {"Sr": {"Vzz_1e21_V_per_m2": 5.8, "asymmetry": 0.07, "isotope": "87Sr", "quadrupole_coupling_size_MHz": 42.7, "highest_NQR_line_MHz": 7.12}, "Bi": {"Vzz_1e21_V_per_m2": 9.5, "asymmetry": 0.51, "Vzz_axis": "at 41° to its shortest bond (to F)", "isotope": "209Bi", "quadrupole_coupling_size_MHz": 97.0, "highest_NQR_line_MHz": 15.8}, "F1": {"Vzz_1e21_V_per_m2": 5.88, "asymmetry": 0.65}, "F2": {"Vzz_1e21_V_per_m2": -5.77, "asymmetry": 0.38}, "F3": {"Vzz_1e21_V_per_m2": -3.61, "asymmetry": 0.71}}}, "structure": {"cell": {"a": 7.116, "b": 10.531, "c": 4.311, "beta": 102.77}, "sites": [["Sr", "2a", 0, 0, 0], ["Bi", "4h", 0, 0.3212, 0.5], ["F", "4g", 0, 0.2397, 0], ["F", "4i", 0.3652, 0, 0.1878], ["F", "8j", 0.1853, 0.134, 0.5737]], "relaxed_in": "r²SCAN", "starting_structure": "a calculated one, made by putting other elements into a structure from the Materials Project or the Crystallography Open Database and relaxing it with the learned potential PET-OMat"}, "ground_state": {"method": "r²SCAN", "program": "our DFT code", "energy_above_hull_meV_per_atom": 29, "magnetic_order": "none"}, "repeats": [{"of": "a calculation of field gradients", "report": ["Electric field gradients at Bi, by VASP in r²SCAN, for the crystal at rest. Vzz is the tensor's principal value of largest size, in 10²¹ V/m², and η its asymmetry. C_Q is the size of eQVzz/h, for ²⁰⁹Bi, which has spin 9/2 and Q = −422 mb. Every atom is held where it was in our DFT code's calculation of the field gradients.", "Bi: Vzz = +7.50 at 39° to its shortest bond (to F) and η = 0.54, so ²⁰⁹Bi has C_Q = 76.5 MHz and its highest NQR line at 12.4 MHz.", "Vzz at other sites: Sr +6.22, F1 +6.07, F2 −5.96, F3 −3.74.", "Spin–orbit coupling is left out, which can move the gradients at and beside Bi.", "In our tests in r²SCAN, gradients of over 10²¹ V/m² differed between the two codes by 2.5% in the median, and by 14% or more at one site in ten. At Bi, our DFT code's come from harder PAW data than its usual ones.", "The number of sites follows from the structure, which the repeat holds, so it isn't checked."]}], "notes_on_the_results": {"notes": ["By Löwdin's projections, Bi's p orbital along the axis of Vzz holds 0.39 electrons, and the two across it 0.42 each on average. These counts move charge from anions to cations, so they compare only between sites with like neighbours, and to about 0.03 electron. In our tests an imbalance of under 0.2 electron followed the gradient poorly."]}, "run_times": {"this_property": ["Our DFT code, r²SCAN single point with electric field gradients (11 atoms, 288 k-points, 800 eV cutoff): 34 s on 4 vCPUs (AMD EPYC).", "Our DFT code, r²SCAN single point (11 atoms, 288 k-points): 17 s on 4 vCPUs (AMD EPYC).", "Together these used 3.4 vCPU-minutes."]}}